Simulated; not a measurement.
{"formula": "MnTiSnO6", "space_group": "P4_2nm", "property": "band gap and magnetic moments under pressure", "method": {"name": "r²SCAN+U (U = 1.7 eV on Mn and 1.4 eV on Ti), from cells of slightly less and more volume with the shape and atoms relaxed, at 0 K", "program": "dft", "known_error": "In our tests of r²SCAN on nine mostly stiff crystals without moments, the gap's dE/d ln V was on average 1.0 eV from the measured one and its dE/dP 7 meV per GPa, though a soft crystal's error per GPa can be many times that, and those tests say nothing of a magnet's slopes."}, "notes": ["The slopes leave out spin–orbit coupling, which can change them.", "The remaining notes are on the crystal's structure and ground state.", "In our tests on oxides, the gap in r²SCAN with a U missed measured ones by 0.5 eV on average, and was about as often too wide as too narrow.", "r²SCAN+U can choose the wrong magnetic order, or give one to a crystal that really has none."], "structure": {"cell": {"a": 4.589, "c": 9.057}, "sites": [["Mn", "2a", 0, 0, 0], ["Ti", "2a", 0, 0, 0.333], ["Sn", "2a", 0, 0, 0.6662], ["O", "4c", 0.1846, 0.1846, 0.1633], ["O", "4c", 0.1959, 0.1959, 0.8431], ["O", "4c", 0.2052, 0.2052, 0.4931]], "relaxed_in": "r²SCAN+U (U = 1.7 eV on Mn and 1.4 eV on Ti)", "starting_structure": "a calculated one from the Alexandria database"}, "values": {"gap_slope_with_pressure_meV_per_GPa": 28.2, "gap_slope_with_log_volume_eV": -6.31, "least_direct_gap_slope_with_log_volume_eV": -6.31, "log_moment_slope_with_log_volume": 0.56, "hydrostatic_bulk_modulus_GPa": 224}, "ground_state": {"method": "r²SCAN+U", "program": "dft", "energy_above_hull_meV_per_atom": 44, "band_gap_eV": 1.43, "band_gap_with_spin_orbit_eV": 1.43, "magnetic_order": "antiferromagnetic"}, "notes_on_the_results": {"notes": ["With 2% less and more volume (steps of 0.02 in ln V), and the shape and atoms relaxed, in the same magnetic order, the pressure changes by +4.71 and −4.25 GPa, which is a bulk modulus of 224 GPa. Each 1% of volume changes a by 0.39% and c by 0.22%.", "The r²SCAN+U gap changes by +126 meV when squeezed and by −127 meV when stretched, so dE/d ln V is −6.31 eV and dE/dP is 28.2 meV per GPa.", "The gap stays direct, so the least direct gap has nearly the same slope.", "The integral of the spin density's size, which is 0.38 μB per atom, changes by −1.07% when squeezed and by +1.18% when stretched, so d ln m/d ln V is 0.56."]}, "run_times": {"this_property": ["r²SCAN+U relaxation in a fixed cell, 5 runs (36 atoms, 100 k-points, spin-polarised): from 35 s (2 steps) to 50 s (4 steps) on 16 vCPUs (AMD EPYC), summing to 3.8 min.", "r²SCAN+U single point with band energies, 3 runs (36 atoms, 100 k-points, bands at 31 k-points, spin-polarised): 39 to 42 s each on 16 vCPUs (AMD EPYC), summing to 2.0 min.", "Together these used 93 vCPU-minutes."]}}